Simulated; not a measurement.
{"formula": "MgTi4GaN2", "space_group": "P-6m2", "property": "optical response and colour of a metal", "method": {"name": "r²SCAN", "program": "dft", "known_error": "In our tests on 21 metals, its reflectance near 633 nm missed the measured one by 4 percentage points in the median, but by 19 to 28 in copper, TiN and AuAl₂, and in an earlier test by 38 in VN."}, "notes": ["The spectrum is that of independent particles, without local fields or spin–orbit coupling. The free electrons' damping isn't calculated, but taken as 0.1 eV. The transitions between bands are smeared by 0.1 eV, and their lifetimes, which would smooth peaks and dips, are left out.", "A reflectance is a flat surface's at normal incidence, and the colour is that of its mirror reflection in daylight. They and ε are means over polarisations. The film is free-standing and has that mean ε, and the sunlight is AM1.5G. The sphere is far smaller than the wavelength, and a value for a range is a mean over photon energy. The dip is the lowest clear local minimum from 390 to 750 nm, and its place is only rough.", "The lowest plasmon is taken as the first energy at which ε₁ rises through zero with an ε₂ under 2, or under 5 if that zero is sharp. The strongest peak of energy loss can lie far higher. Over 8 eV ε₁ often grazes zero, so the plasmon can be many eV wide, and another zero could have counted. Its energy hasn't been tested against measurement."], "values": {"unscreened_plasma_energy_of_free_electrons_eV": 2.41, "least_unscreened_plasma_energy_over_polarisations_eV": 1.67, "polarisation_of_plasmon_and_onset": "across c", "lowest_plasmon_eV": 15.04, "interband_onset_eV": null, "reflectance_percent": {"450 nm": 47, "550 nm": 51, "633 nm": 50, "650 nm": 50}, "permittivity_at_633_nm": {"ε1": 2.8, "ε2": 19}, "dip_in_reflectance": {"wavelength_nm": 580, "reflectance_percent": 47}, "interband_ε2": {"0.5 eV": 60, "0.75 eV": 48, "1 eV": 41, "1.25 eV": 27, "1.5 eV": 21, "2 eV": 18, "3 eV": 12, "5 eV": 11}, "colour_CIELAB": {"L*": 76, "a*": -5, "b*": 3, "C*": 5}, "sunlight_absorbed_by_an_opaque_piece_percent": 46, "daylight_through_a_10_nm_film_percent": 24, "width_of_hyperbolic_range_eV": 0.0, "absorption_of_a_small_sphere_in_water_um2_per_um3": {"400 to 700 nm": 16, "700 to 1350 nm": 5.8}, "mean_interband_ε2_from_800_to_2500_nm": 38}, "structure": {"cell": {"a": 3.02, "c": 13.889}, "sites": [["Mg", "1a", 0, 0, 0], ["Ti", "2g", 0, 0, 0.3448], ["Ti", "2h", "1/3", "2/3", 0.1819], ["Ga", "1d", "1/3", "2/3", 0.5], ["N", "2i", "2/3", "1/3", 0.262]], "relaxed_in": "r²SCAN", "starting_structure": "a calculated one from the Open Quantum Materials Database"}, "ground_state": {"method": "r²SCAN", "program": "dft", "energy_above_hull_meV_per_atom": 60, "magnetic_order": "none"}, "notes_on_the_results": {"notes": ["The free electrons' plasma energy is 2.41 eV (2.7 across c and 1.7 along c). The plasmon is given for light polarised across c, where the crystal conducts best. That polarisation's ε₁ first rises through zero at 0.32 eV, but with an ε₂ of 72 that is too damped to count as a plasmon. The lowest zero that is sharp, or has little loss, is the plasmon at 15.04 eV.", "Up to 8 eV, the mean ε₂ of the transitions between bands has a local peak of 12 at 5.1 eV. For light polarised across c, the ε₂ of the transitions between bands is already over 1 at 0.3 eV, the lowest energy that is looked at, so no onset is given. A clear window, in which it stays under 1 just above the plasmon, is looked for only where the plasmon lies under 5 eV.", "At 633 nm, depending on the polarisation, it reflects 49% across c and 53% along c, a contrast of 5 points by the unrounded values.", "The absorption of a small sphere of it in water has no strong, clear peak between 0.5 and 5 eV, but rises to 41 μm² per μm³ by 5 eV. The sphere's plasmon needs ε₁ near −3.5 and a small ε₂.", "From 0.98 eV to 1.66 eV, ε₁ is negative for one polarisation and positive for another, and that is the widest of several such stretches. But to count as hyperbolic it has to be larger in size than ε₂ in both, and no such range is 0.05 eV wide. Within that stretch it comes nearest at 1.11 eV, where ε is −8.3 + 40i across c and 5.9 + 29i along c."]}, "run_times": {"this_property": ["r²SCAN single point with independent-particle optics (8 atoms, 784 k-points, 97 bands, k·p interpolation between the k-points): 77 s on 4 vCPUs (AMD EPYC)."]}}